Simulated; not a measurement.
{"step": "Ti(C2H5)(CH3)Cl2* → Ti(C2H4)(CH3)Cl2* + H*", "face": "γ-TiAl(110)", "about": "Part of a network of reactions for the thermal atomic layer deposition of TiAl on itself. The slab was cut from the crystal at rev-vdW-DF2's lattice (a = 2.808, c = 4.064 Å), and is 8.4 Å thick, with its lowest 57% of atoms held and Al outermost. Its indices are those of the usual four-atom cell, whose a is √2 times that one. In rev-vdW-DF2 it had the lowest surface energy, by only 1 to 3%, of 8 endings of 5 low-index faces that aren't polar, each in its smallest cell, at chemical potentials midway between those of the film's equilibria with its two neighbouring solids. In rev-vdW-DF2's tests of this slab with Cl, CO and an adatom, a finer k-mesh than the energies' moved an energy of adsorption by up to 0.02 eV (1.3%), a wider cell (where the site was the same) by 0.02 eV (1.4%), and more held layers by 0.09 eV (6.0%), where the percentages are of those energies' mean size. The film is taken to be this form of the crystal, though it may grow in another, or be amorphous. The clean slab has no moment in rev-vdW-DF2, but r²SCAN+rVV10 has a magnetic state that is 5 meV an atom lower, which isn't used.", "method": "Plane-wave PAW DFT in our DFT code. rev-vdW-DF2 made the structures and vibrations, from starts that learned potentials proposed, and r²SCAN+rVV10, optB88-vdW and RPBE are single points on those structures. optB88-vdW is close kin to rev-vdW-DF2, so their agreement shows little, and RPBE has no dispersion, so it binds large fragments too weakly. A star marks what is adsorbed. Each fragment is alone in its cell on a clean face, where a film that grows is crowded and rough. Energies are electronic, with no zero-point energy unless they say so. The slab is Al48Ti36, with its lowest 48 atoms held, in a cell of 1.37 nm² by 27.5 Å, with a dipole correction. Its k-mesh is 2×2 shifted for structures and 3×3 for energies, which are extrapolated from a Gaussian smearing of 0.2 eV. Each energy had a search for lower electronic states. rev-vdW-DF2's also tested for a magnet, and the other methods have spin only where it found one. Wavenumbers are with the slab held still, so by the reduced mass the stretch of a bond to one of its atoms is too low, by up to about half where that atom is much the lighter. Reactants and products are each at their lowest found, and apart, from runs that aren't among those timed here. Atoms count as bonded within 1.22 times the sum of their covalent radii plus 0.1 Å, and hollows of different stacking aren't told apart.", "search": "The learned potential PET-MAD began 18 scans and 40 guesses with the bonds half made, and refined the lowest, which it also tried at 24 other places. Another learned potential climbed from 32 copies of the lowest tops. DFT tried 4 of the lowest paths, and a lower one may exist. Moves between sites and conformers are taken to be faster than the step. One calculator jumped between all these structures, which is the likely cause of any warning on its trajectory's energy.", "known_errors": ["Against 15 barriers of small molecules on Ru, Rh, Ir and NiAl, derived from measurements (three are those of functionals that match molecular beams, one of them RPBE), the mean absolute error was 0.41 eV (46% of the mean size) in rev-vdW-DF2, 0.50 (55%) in r²SCAN+rVV10, 0.35 (39%) in optB88-vdW and 0.16 (18%) in RPBE. On average rev-vdW-DF2 put the 7 from the gas 0.56 eV (77%) too low, the 5 splittings on the surface 0.29 eV (31%) too low and the 3 recombinations 0.28 eV (22%) too high. In rev-vdW-DF2, 29 differences between them of over 0.2 eV (0.87 on average) were 58% off, and 86% had the right sign. So rev-vdW-DF2 missed our pass mark (0.2 eV and 25%, with differences under 50% off and 85% right in sign). RPBE met it. Trends between faces are barely tested. No measured case had a halogen, a precursor or a large ligand, or was on Mo or a silicide.", "In all 26 whole reactions that were checked against tabulated enthalpies (of metal halides, carbonyls and RuO₄), all four methods put the way from the gaseous precursor to the film too far uphill, by a mean 1.6 to 1.9 eV a molecule (47% to 57% of the mean size). Their spread doesn't show this error, and how it's shared among the steps is unknown.", "A random 162 steps were searched again on PET-MAD alone, about three times as hard and from another seed. In rev-vdW-DF2 its top was over 0.1 eV lower (about 14% of a typical barrier) in 24, and that much higher in 11. Only 10 of the lower ones were converged saddles that lead to the products, and those were at most 0.5 eV lower.", "As a test of the program alone, VASP made r²SCAN+rVV10 single points on the same structures for 1099 steps of smaller fragments without spin. Its barriers differed from our DFT code's by a mean 0.004 eV (0.6% of their mean size), and by at most 0.03."], "outcome": "The top is a saddle that was converged on DFT's forces, with a negative curvature along its mode. DFT relaxations from its two sides gave the structures before and after it. Those could stop at 0.05 eV/Å, so either may be a shelf and no true minimum.", "top_above_the_reactants_eV": {"rev-vdW-DF2": 0.98, "r²SCAN+rVV10": 1.01, "optB88-vdW": 0.99, "RPBE": 0.95, "range": "0.06 eV, 6% of their mean size (0.03 eV without RPBE)"}, "reaction_energy_eV": {"rev-vdW-DF2": 0.07, "r²SCAN+rVV10": 0.07, "optB88-vdW": 0.08, "RPBE": 0.27, "range": "0.20 eV, 163% of their mean size (0.01 eV without RPBE)", "signs": "agree"}, "rates": {"about": "By transition-state theory, at kT/h over the highest in free energy of the top and the two sides, with no tunnelling, diffusion or count of equivalent paths. Where two fragments meet, a constant is per site, and is to be multiplied by both coverages. The adsorbate's atoms vibrate harmonically on a rigid slab, with imaginary modes and those under 50 cm⁻¹ raised to that, which understates the entropy of what is loosely bound.", "°C": [200, 300, 400], "forward": {"rev-vdW-DF2_zero_point_change_to_the_top_eV": -0.11, "rev-vdW-DF2_prefactor_over_the_top_at_300_°C_per_s": "5.0e+12", "log10_rate_constant_per_s": {"rev-vdW-DF2": [3.3, 5.0, 6.2], "r²SCAN+rVV10": [3.0, 4.8, 6.0], "optB88-vdW": [3.3, 4.9, 6.1], "RPBE": [3.7, 5.3, 6.5], "range": [0.7, 0.5, 0.5], "range_without_RPBE": [0.3, 0.2, 0.2]}}, "backward": {"rev-vdW-DF2_zero_point_change_to_the_top_eV": 0.04, "rev-vdW-DF2_prefactor_over_the_top_at_300_°C_per_s": "2.0e+13", "log10_rate_constant_per_s": {"rev-vdW-DF2": [3.0, 4.9, 6.2], "r²SCAN+rVV10": [2.8, 4.7, 6.0], "optB88-vdW": [3.1, 4.9, 6.2], "RPBE": [5.6, 7.0, 7.9], "range": [2.8, 2.3, 1.9], "range_without_RPBE": [0.3, 0.2, 0.2]}}}, "in_rev-vdW-DF2": {"apart": {"Ti(C2H5)(CH3)Cl2*": "Ti to 4 Al and 1 Ti; C to 1 Al (×2); Cl to 1 Al (×2)", "Ti(C2H4)(CH3)Cl2*": "Ti to 4 Al and 1 Ti; C to 1 Al (×3); Cl to 1 Al (×2)", "H*": "H to 1 Al and 2 Ti"}, "along_the_path": {"before": {"eV_against_the_top_on_the_structures_mesh": -0.1, "parting_C5–H8_Å": 1.21, "bonded": "Ti to 4 Al and 1 Ti; C to 1 Al; Cl to 1 Al (×2)"}, "top": {"eV_against_the_top_on_the_structures_mesh": 0.0, "parting_C5–H8_Å": 1.55, "bonded": "Ti to 4 Al and 1 Ti; H to 1 Al; C to 1 Al; Cl to 1 Al (×2)"}, "after": {"eV_against_the_top_on_the_structures_mesh": -0.29, "parting_C5–H8_Å": 2.98, "bonded": "Ti to 4 Al and 1 Ti; H to 1 Al; C to 1 Al; Cl to 1 Al (×2)"}}, "at_the_top": {"bonds_to_the_slab_Å": {"Ti1–Al(s)": [2.77, 2.83, 3.02, 3.06], "Ti1–Ti(s)": [2.88], "H8–Al(s)": [1.91], "C9–Al(s)": [2.11], "Cl13–Al(s)": [2.35], "Cl14–Al(s)": [2.28]}, "own_bonds_Å": {"Ti1–C2": 2.38, "Ti1–C5": 2.53, "C2–C5": 1.4, "Ti1–H8": 1.84, "Ti1–C9": 2.42, "Ti1–Cl13": 2.5, "Ti1–Cl14": 2.59}, "bader_charge_e": -1.53, "bader_charges_e": {"Ti1": 1.32, "C2": -0.18, "C5": -0.08, "C9": -0.74, "Cl13": -0.79, "Cl14": -0.8}, "work_function_eV": {"clean": 4.29, "with_it": 4.25}, "d_band_centre_of_the_bonded_atoms_when_clean_eV": 1.13, "largest_move_of_a_slab_atom_Å": 0.19, "wavenumbers_cm-1": "507i 54 77 82 119 145 155 169 181 195 198 229 262 267 279 301 390 402 428 477 560 622 741 805 853 1049 1124 1186 1207 1255 1374 1399 1416 1456 1506 2851 2972 3017 3048 3078 3095 3167", "structure_Å": "Ti1 0.00 0.00 1.65; C2 0.33 0.41 3.97; H3 -0.66 0.67 4.31; H4 0.76 -0.50 4.39; C5 1.17 1.38 3.42; H6 0.82 2.42 3.36; H7 2.25 1.27 3.49; H8 1.28 1.30 1.87; C9 1.78 -1.52 2.26; H10 2.34 -0.84 2.92; H11 2.54 -2.29 1.99; H12 1.03 -2.09 2.84; Cl13 -1.72 -1.62 2.48; Cl14 -1.80 1.74 2.29; Ti(s) -0.21 -0.03 -1.22; Al(s) -2.21 -1.44 0.19; Al(s) 1.87 -1.41 0.16; Al(s) -2.26 1.37 0.09; Al(s) 1.87 1.40 0.05"}}, "notes": ["Past the top further bonds part, to give TiH(CH3)Cl2* + C2H4*, so the path doesn't end at the equation's products, and any backward rate follows only from detailed balance."], "run_times": ["a search for a fragment's poses with the learned potential PET-MAD (98 atoms): 839 s on 16 vCPUs (Intel Xeon).", "a search for a step's saddles with the learned potential PET-MAD (98 atoms): 2,135 s on 16 vCPUs (Intel Xeon).", "rev-vdW-DF2 search for a saddle and its ends in our DFT code, with the learned potential PET-MAD choosing the steps, 2 runs (98 atoms): 432 to 1,162 s each on 16 vCPUs (AMD EPYC, Intel Xeon).", "rev-vdW-DF2 relaxation of a slab in our DFT code (84 atoms): 24 s on 16 vCPUs (AMD EPYC).", "rev-vdW-DF2 single point on a slab in our DFT code, with a search for lower electronic states, 3 runs (84 to 98 atoms): 22 to 340 s each on 16 vCPUs (AMD EPYC).", "r²SCAN+rVV10 single point on a slab in our DFT code, with a search for lower electronic states, 2 runs (84 to 98 atoms): 122 to 246 s each on 16 vCPUs (AMD EPYC).", "optB88-vdW single point on a slab in our DFT code, with a search for lower electronic states, 2 runs (84 to 98 atoms): 37 to 81 s each on 16 vCPUs (AMD EPYC).", "RPBE single point on a slab in our DFT code, with a search for lower electronic states, 2 runs (84 to 98 atoms): 27 to 94 s each on 16 vCPUs (AMD EPYC, Intel Xeon).", "searches for saddles and their ends with a learned potential, and not DFT (98 atoms): 25 s on one shared H100.", "rev-vdW-DF2 force constants of an adsorbate by finite differences in our DFT code, 3 runs (98 atoms): 438 to 699 s each on 16 vCPUs (AMD EPYC, Intel Xeon)."]}